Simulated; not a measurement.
{"formula": "Y2NBr2Cl", "space_group": "C2/m", "property": "Bader charges", "method": {"name": "r²SCAN+rVV10, with Bader's analysis of the density", "program": "our DFT code", "known_error": "In our tests on over 100 crystals, our DFT code's and VASP's mean charges of an element differed by 0.01 e in the median, and by about 0.3 e at most, in perchlorates, where our DFT code's match a calculation with all the electrons."}, "notes": ["A Bader charge is not an oxidation state: in a salt it's usually smaller, and in an alloy it also counts how the atoms share the space.", "Our own script averages the atoms' charges, and gives any maximum of the density on a bond between two like atoms of a non-metal or metalloid to those atoms.", "The remaining notes are on the crystal's structure and ground state.", "The gap of a halide in r²SCAN+rVV10 is typically 25 to 35% too narrow, by our tests."], "caution": "The crystal's structure or ground state is in some doubt; see the notes after the results.", "structure": {"cell": {"a": 15.981, "b": 3.851, "c": 10.578, "beta": 118.97}, "sites": [["Y", "4i", 0.0862, 0, 0.4533], ["Y", "4i", 0.367, 0, 0.2128], ["N", "4i", 0.0733, 0, 0.6551], ["Br", "4i", 0.16, 0, 0.0224], ["Br", "4i", 0.4441, 0, 0.7674], ["Cl", "4i", 0.2811, 0, 0.3931]], "relaxed_in": "r²SCAN+rVV10", "starting_structure": "a calculated one from the Open Quantum Materials Database"}, "values": {"mean_charges_e": {"Y": 2.04, "N": -1.85, "Br": -0.72, "Cl": -0.78}, "mean_basin_volumes_Å3": {"Y": 14.3, "N": 18.0, "Br": 34.3, "Cl": 27.1}}, "ground_state": {"method": "r²SCAN+rVV10", "program": "our DFT code", "energy_above_hull_meV_per_atom": 0, "magnetic_order": "none"}, "notes_on_the_results": {"notes": ["The remaining notes are on the crystal's structure and ground state.", "The crystal's strongest bonds, judged by their lengths, formed layers before its relaxation, and now form a three-dimensional network."]}, "run_times": {"this_property": ["Our DFT code, r²SCAN+rVV10 single point with Bader charges (12 atoms, 144 k-points): 9 s on 16 vCPUs (AMD EPYC)."]}}